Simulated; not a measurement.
{"material": "amorphous SiO₂/largely crystalline HfO₂ with an oxide layer of 75% Ca and 25% Li", "family": "dipole layers between amorphous silica and largely crystalline hafnia", "design": {"dopant": "Ca", "codopant": "Li", "share": 25}, "added_cations_1e14_per_cm2": {"Ca": 5.44, "Li": 1.81}, "method": "Learned potentials made this structure. NEP89 quenched the two films, and PET-MAD relaxed them, and then, with every mass set to 25 u, melted the middle of the stack at 5000 K, held it at 3200 K for 4.5 ps, cooled it to 1400 K in 9 ps and then to 100 K, and relaxed it. r²SCAN at 500 eV (PAW, Γ point, dipole correction) then relaxed it for up to 12 steps, towards 0.12 eV/Å. Atoms tagged 0 stayed where the potentials put them, and those tagged 2 moved as one body. The undoped stacks' and crystalline oxides' values were calculated beforehand in the DFT code, with the same PAW files. A threshold shift is the vacuum step of a blank, which is the same stack with a layer of HfO₂, less this stack's.", "check_against_measurements": "This method missed its check: for six elements, differences between mean shifts were 0.32 V off, where 0.25 was allowed and predicting no change gives 0.44. That supports a large change's direction, and not its size. The other quantities are unchecked. No measured shift was compared for Ca. No measured shift was compared for Li.", "limits": "There is no silicon channel, gate metal or fixed charge, and the layer was put at the interface by hand. The potentials have no explicit long-range electrostatics. PET-MAD's energies favour large dipoles more than r²SCAN's do, so it probably exaggerates differences between layers. The slab's free faces can set its gap. The melt's height is fixed by an assumed volume for each oxide, which the added thickness mostly repeats.", "note": "This is one small glass. Its step scatters from glass to glass by 0.6 to 1.2 V, depending on the layer, so only the mean of many is a prediction. A state's shares are as the DFT code divides it among the atoms, and another division would give other shares.", "zero_of_the_shifts": "The blank only adds HfO₂ to HfO₂, which should shift nothing, yet its vacuum step lies 0.26 ± 0.05 V from that of the stack with no layer, for an unknown cause. So the zero of these shifts is unsure by about that much, and those from the blank were mostly more negative than the measured ones.", "threshold_shift_of_all_cells_V": {"mean": -0.834, "standard_error": 0.082, "cells": 124, "mean_from_the_stack_with_no_layer": -0.563}, "r2SCAN": {"vacuum_step_hafnia_less_silica_eV": -0.974, "slab_gap_eV": 4.227, "highest_filled_state_shares": {"O": 0.94, "Si": 0.04, "Hf": 0.0, "Ca": 0.02, "Li": 0.0}, "lowest_empty_state_shares": {"O": 0.4, "Si": 0.0, "Hf": 0.6, "Ca": 0.0, "Li": 0.0}, "threshold_shift_V": -0.128, "largest_force_left_eV_per_angstrom": 0.111, "dopants": {"Ca": {"effective_coordination_number": 4.35, "oxygen_bond_angstrom": 2.316, "share_of_its_oxygens_on_Si": 0.76, "share_of_its_oxygens_on_Hf": 0.38}, "Li": {"effective_coordination_number": 4.07, "oxygen_bond_angstrom": 2.081, "share_of_its_oxygens_on_Si": 0.5, "share_of_its_oxygens_on_Hf": 0.62}}, "Si_O_Si_bridges": 39, "oxygens_on_one_Si": 18, "O_O_bonds": 0}, "structure_from_the_learned_potentials": {"cell_angstrom": [10.5, 10.5, 28.0], "elements": "O Si O Si O O Si Si O Si O Si O O O O Si O O O O Si Si O O O Si O O O O O Si O O O O Si O O O O Si O O Si Si Si O O O Si O O Si O O O O O O Si Si O O O O O Si Si Si Si O O O O O Hf O Hf O Hf O O O O Hf O O O Hf O O O Hf Hf O O O O O Hf O O O Hf O O O O O Hf Hf Hf Hf Hf Hf O O Hf O O O O Hf Hf O Hf O O Hf O Hf O O O O Hf Hf Hf O O O O Ca Li Ca O O O Ca O O O Ca O Li Ca Ca", "tags": "110001111000001110101000011001101010100010010100000011001001111111111100121211121111221212211211111221221222122112122122212212122222111122121211111111111111111", "positions_angstrom": [[4.615, 3.701, 11.803], [9.337, 2.577, 13.894], [5.775, 4.204, 5.456], [0.482, 7.724, 6.099], [7.397, 4.171, 7.466], [2.799, 3.499, 9.863], [5.754, 10.149, 11.016], [3.567, 9.596, 14.396], [9.726, 2.816, 12.351], [7.151, 4.893, 6.019], [1.87, 5.605, 8.334], [2.647, 4.184, 8.345], [4.549, 8.046, 6.357], [10.038, 4.964, 7.33], [7.042, 2.786, 9.54], [6.257, 6.287, 11.016], [5.134, 6.56, 9.821], [0.224, 9.252, 5.555], [7.845, 7.906, 9.904], [6.677, 8.81, 7.47], [7.92, 3.378, 14.33], [1.114, 0.074, 6.007], [10.056, 5.0, 5.699], [2.691, 8.866, 8.26], [0.391, 0.531, 7.376], [7.15, 8.652, 15.893], [3.369, 4.429, 11.13], [0.072, 7.45, 7.675], [1.223, 1.496, 5.226], [10.178, 5.586, 9.767], [0.599, 9.67, 12.685], [8.544, 4.627, 5.195], [3.311, 9.022, 9.772], [0.797, 4.043, 5.219], [3.891, 5.649, 10.197], [3.434, 2.932, 5.51], [6.709, 10.196, 9.663], [5.918, 7.465, 6.988], [4.088, 4.281, 7.609], [10.306, 6.548, 5.217], [4.56, 8.476, 15.133], [8.363, 1.619, 7.56], [0.286, 5.98, 8.355], [2.208, 9.715, 15.182], [2.669, 10.062, 6.061], [4.885, 6.862, 14.98], [9.507, 0.617, 8.183], [7.537, 9.067, 8.816], [5.611, 6.534, 8.28], [2.092, 7.518, 6.047], [8.942, 9.605, 8.288], [4.738, 3.371, 6.413], [8.999, 0.982, 14.051], [9.803, 1.242, 9.655], [7.131, 2.637, 7.95], [1.788, 3.089, 7.472], [2.075, 8.644, 10.728], [5.706, 2.26, 7.183], [6.842, 6.506, 6.051], [3.923, 6.168, 13.836], [4.181, 10.359, 10.289], [3.942, 1.673, 15.494], [2.333, 5.876, 13.515], [6.25, 8.828, 11.845], [2.284, 4.871, 12.229], [4.586, 8.051, 9.948], [5.986, 0.96, 11.864], [3.313, 9.202, 12.859], [1.812, 8.717, 12.346], [7.228, 7.595, 11.382], [1.808, 2.898, 5.835], [3.081, 8.616, 6.695], [9.688, 8.498, 15.476], [1.971, 8.987, 22.801], [9.192, 2.575, 18.211], [5.471, 8.985, 22.797], [4.04, 8.307, 18.042], [8.771, 9.293, 17.178], [8.847, 0.135, 19.126], [3.722, 2.588, 22.363], [2.002, 5.35, 19.251], [3.602, 1.628, 18.734], [7.18, 2.934, 16.872], [3.417, 4.354, 17.257], [3.724, 4.057, 20.972], [7.223, 4.056, 20.981], [5.532, 4.172, 17.158], [1.98, 6.544, 22.746], [1.679, 7.097, 17.487], [0.221, 4.06, 20.985], [7.22, 2.583, 22.368], [7.199, 0.342, 17.046], [5.381, 0.182, 19.063], [8.97, 6.543, 22.753], [3.519, 6.358, 18.28], [0.155, 1.267, 18.623], [1.773, 2.436, 17.99], [9.083, 5.802, 15.178], [0.098, 4.788, 17.169], [1.975, 3.736, 22.793], [7.225, 1.331, 20.782], [5.569, 9.421, 17.43], [3.729, 6.586, 20.787], [0.213, 1.334, 20.787], [1.596, 7.247, 13.062], [5.474, 5.175, 21.269], [0.219, 9.306, 20.987], [7.224, 6.584, 20.79], [7.242, 5.404, 17.034], [3.72, 9.305, 20.98], [8.969, 3.735, 22.801], [0.247, 6.186, 18.638], [1.698, 3.77, 16.298], [3.722, 7.837, 22.374], [8.2, 7.431, 14.61], [0.221, 7.839, 22.381], [8.971, 5.176, 21.277], [2.06, 0.203, 19.162], [5.472, 1.292, 22.733], [7.221, 7.836, 22.377], [3.72, 1.331, 20.781], [10.492, 10.44, 17.158], [7.223, 9.303, 20.983], [5.472, 6.541, 22.747], [8.796, 4.13, 16.317], [0.22, 2.588, 22.371], [2.502, 2.284, 15.23], [5.472, 10.419, 21.264], [0.223, 6.586, 20.795], [8.969, 8.987, 22.805], [1.97, 10.423, 21.27], [5.468, 3.734, 22.794], [7.399, 6.531, 18.688], [6.928, 8.438, 18.407], [6.324, 6.462, 14.374], [8.934, 5.313, 19.223], [1.969, 1.296, 22.738], [8.969, 10.423, 21.271], [7.341, 1.664, 18.552], [1.974, 5.176, 21.271], [5.359, 2.754, 18.625], [8.967, 1.293, 22.744], [10.268, 3.084, 15.192], [5.463, 5.556, 18.957], [6.891, 1.276, 14.86], [0.301, 9.963, 14.643], [9.606, 0.514, 11.775], [1.693, 5.288, 14.865], [4.015, 0.769, 16.914], [4.483, 0.489, 14.474], [5.043, 2.182, 10.22], [5.067, 2.854, 15.456], [4.725, 6.212, 16.442], [8.256, 7.351, 12.568], [9.383, 3.535, 10.158], [9.314, 7.603, 18.149], [0.362, 6.625, 15.595], [2.012, 9.3, 17.315], [6.182, 4.541, 13.14]]}, "structure_after_r2SCAN": {"cell_angstrom": [10.5, 10.5, 28.0], "elements": "O Si O Si O O Si Si O Si O Si O O O O Si O O O O Si Si O O O Si O O O O O Si O O O O Si O O O O Si O O Si Si Si O O O Si O O Si O O O O O O Si Si O O O O O Si Si Si Si O O O O O Hf O Hf O Hf O O O O Hf O O O Hf O O O Hf Hf O O O O O Hf O O O Hf O O O O O Hf Hf Hf Hf Hf Hf O O Hf O O O O Hf Hf O Hf O O Hf O Hf O O O O Hf Hf Hf O O O O Ca Li Ca O O O Ca O O O Ca O Li Ca Ca", "tags": "110001111000001110101000011001101010100010010100000011001001111111111100121211121111221212211211111221221222122112122122212212122222111122121211111111111111111", "positions_angstrom": [[4.418, 3.576, 11.83], [8.899, 2.516, 13.768], [5.775, 4.204, 5.456], [0.482, 7.724, 6.099], [7.397, 4.171, 7.466], [2.708, 3.372, 9.808], [5.698, 10.068, 11.005], [3.045, 9.67, 14.132], [9.322, 2.816, 12.25], [7.151, 4.893, 6.019], [1.87, 5.605, 8.334], [2.647, 4.184, 8.345], [4.549, 8.046, 6.357], [10.038, 4.964, 7.33], [6.984, 2.756, 9.538], [6.168, 6.193, 10.928], [5.016, 6.469, 9.774], [0.224, 9.252, 5.555], [7.785, 7.852, 9.845], [6.677, 8.81, 7.47], [7.46, 3.27, 14.184], [1.114, 0.074, 6.007], [10.056, 5.0, 5.699], [2.691, 8.866, 8.26], [0.391, 0.531, 7.376], [6.65, 8.681, 15.596], [3.216, 4.306, 11.084], [0.072, 7.45, 7.675], [1.223, 1.496, 5.226], [10.168, 5.615, 9.761], [0.113, 9.661, 12.404], [8.544, 4.627, 5.195], [3.18, 8.973, 9.794], [0.797, 4.043, 5.219], [3.875, 5.421, 10.089], [3.434, 2.932, 5.51], [6.717, 10.179, 9.701], [5.918, 7.465, 6.988], [4.088, 4.281, 7.609], [10.306, 6.548, 5.217], [4.099, 8.617, 14.902], [8.363, 1.619, 7.56], [0.286, 5.98, 8.355], [1.668, 9.769, 14.876], [2.669, 10.062, 6.061], [4.395, 6.98, 14.685], [9.507, 0.617, 8.183], [7.537, 9.067, 8.816], [5.611, 6.534, 8.28], [2.092, 7.518, 6.047], [8.942, 9.605, 8.288], [4.738, 3.371, 6.413], [8.577, 0.918, 13.864], [9.781, 1.283, 9.626], [7.131, 2.637, 7.95], [1.788, 3.089, 7.472], [1.762, 8.728, 10.503], [5.706, 2.26, 7.183], [6.842, 6.506, 6.051], [3.38, 6.37, 13.573], [4.156, 10.257, 10.294], [3.421, 1.773, 15.126], [1.853, 5.914, 13.218], [6.164, 8.719, 11.78], [2.022, 4.816, 12.01], [4.328, 7.874, 10.057], [5.949, 0.853, 11.9], [2.833, 9.15, 12.638], [1.331, 8.713, 12.081], [7.139, 7.486, 11.287], [1.808, 2.898, 5.835], [3.081, 8.616, 6.695], [9.218, 8.491, 15.252], [1.34, 9.017, 22.434], [8.59, 2.611, 17.878], [4.84, 9.015, 22.43], [3.401, 8.379, 17.699], [8.18, 9.367, 16.887], [8.234, 0.164, 18.758], [3.091, 2.617, 21.996], [1.394, 5.423, 18.901], [3.01, 1.631, 18.369], [6.55, 3.01, 16.691], [2.83, 4.468, 16.901], [3.093, 4.087, 20.606], [6.593, 4.085, 20.614], [4.92, 4.243, 16.846], [1.349, 6.574, 22.379], [1.054, 7.128, 17.112], [-0.41, 4.09, 20.618], [6.59, 2.613, 22.001], [6.567, 0.389, 16.674], [4.785, 0.231, 18.691], [8.34, 6.573, 22.386], [2.914, 6.428, 17.95], [-0.433, 1.327, 18.264], [1.212, 2.463, 17.631], [8.586, 5.743, 15.0], [-0.429, 4.778, 16.924], [1.344, 3.765, 22.426], [6.594, 1.36, 20.415], [4.969, 9.437, 17.042], [3.099, 6.615, 20.42], [-0.417, 1.364, 20.42], [1.058, 7.202, 12.654], [4.843, 5.204, 20.902], [-0.412, 9.335, 20.621], [6.593, 6.613, 20.424], [6.643, 5.461, 16.668], [3.089, 9.335, 20.614], [8.338, 3.764, 22.434], [-0.365, 6.237, 18.292], [1.135, 3.811, 15.966], [3.092, 7.866, 22.007], [7.764, 7.383, 14.45], [-0.41, 7.868, 22.014], [8.34, 5.205, 20.91], [1.425, 0.223, 18.803], [4.842, 1.321, 22.366], [6.591, 7.865, 22.01], [3.089, 1.36, 20.415], [9.889, 10.525, 16.799], [6.593, 9.332, 20.616], [4.842, 6.571, 22.38], [8.238, 4.083, 16.187], [-0.411, 2.617, 22.004], [1.988, 2.388, 14.844], [4.842, 10.449, 20.897], [-0.407, 6.616, 20.429], [8.338, 9.016, 22.438], [1.339, 10.452, 20.903], [4.838, 3.763, 22.427], [6.785, 6.581, 18.329], [6.276, 8.475, 18.08], [5.823, 6.579, 14.048], [8.311, 5.331, 18.838], [1.339, 1.325, 22.371], [8.339, 10.452, 20.904], [6.663, 1.67, 18.217], [1.344, 5.206, 20.904], [4.682, 2.809, 18.314], [8.337, 1.322, 22.377], [9.778, 3.039, 15.063], [4.852, 5.599, 18.622], [6.341, 1.162, 14.354], [-0.266, 9.989, 14.358], [9.114, 0.539, 11.602], [1.15, 5.326, 14.53], [3.467, 0.844, 16.525], [3.917, 0.584, 14.083], [4.978, 2.126, 10.203], [4.562, 2.928, 15.124], [4.201, 6.322, 16.135], [8.132, 7.172, 12.466], [9.371, 3.574, 10.124], [8.677, 7.66, 17.859], [-0.094, 6.671, 15.329], [1.36, 9.322, 16.971], [6.022, 4.585, 13.004]]}, "run_times": ["melt and quench of 2 cells with the learned potential PET-MAD, 64 runs (159 atoms): 1,928 to 5,851 s each on 4 vCPUs (AMD EPYC, Intel Xeon).", "r²SCAN relaxation, 124 runs (159 atoms): 124 to 1,254 s each on 16 vCPUs (AMD EPYC, Intel Xeon).", "HSE06 single point, 4 runs (159 atoms): 362 to 1,818 s each on 16 vCPUs (AMD EPYC, Intel Xeon)."]}